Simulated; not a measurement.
{"formula": "NaTa3N5", "space_group": "Cmcm", "property": "Seebeck coefficient against doping and temperature", "of": {"carriers": "holes"}, "method": {"name": "Boltzmann equation at a constant relaxation time, on HSE06's bands with spin–orbit coupling, as our own script fitted them to its levels and r²SCAN's", "program": "The DFT code and BoltzTraP2 26.3.1", "known_error": "In our tests on five undoped semimetals at 300 K, it had the wrong sign in two, and missed the measured coefficients by 8 to 79 μV/K, while it gave another, Fe₂VAl, a false gap of about 1 eV. In later tests with the DFT code on ScAs and WSi₂, whose bands overlap by over 1 eV, it had the right signs, and missed their small coefficients by up to 7 μV/K. Our only test on a doped crystal whose bands overlap by over 0.1 eV in r²SCAN was Cu₃SbSe₄, which is really a semiconductor, and there it missed measured coefficients by up to 370 μV/K. Our checks add no k-points between the lines that a note describes, so a value can occasionally be off by several times what they show, above all where many bands cross near an edge, as in a supercell."}, "notes": ["Each mass is that of one parabolic band with as many holes and the same conductivity or Seebeck coefficient. Those are of the holes alone, and count the undoped crystal's own among them. The Seebeck mass is null where no such band was found.", "The values without an axis are for grains of all orientations side by side.", "While one sign of carrier conducts, the coefficient depends on how the relaxation time changes with energy, and not on its length. The second set of values has scattering in proportion to the density of states, which in doped crystals missed measurements by more, nearly always falling short, and sometimes had the wrong sign. Among undoped semimetals it had the measured sign in CoSi, NbP, NbAs, TaAs and ScAs, but on r²SCAN's bands not in Fe₂VAl.", "Doping only moves the Fermi level in the static crystal's bands, which is crude at 10²¹ per cm³. Phonon drag and polarons are left out, and whether the crystal can be so doped or so heated isn't calculated."], "caution": "Some of these results are doubtful; see the notes after them.", "structure": {"cell": {"a": 4.003, "b": 10.2, "c": 10.366}, "sites": [["Na", "4c", 0, 0.0061, 0.25], ["Ta", "4c", 0, 0.2983, 0.25], ["Ta", "8f", 0, 0.3597, 0.547], ["N", "4c", 0, 0.7525, 0.25], ["N", "8f", 0, 0.1805, 0.0792], ["N", "8f", 0, 0.455, 0.1211]], "relaxed_in": "r²SCAN", "starting_structure": "a measured one from the Crystallography Open Database"}, "values": {"net_doping_per_cm3": [1e+18, 1e+19, 1e+20, 1e+21], "seebeck_coefficient_microvolt_per_K": {"300 K": [4, 4, 4, 0], "600 K": [8, 8, 7, 1], "900 K": [9, 9, 8, 1]}, "seebeck_coefficient_with_scattering_by_density_of_states_microvolt_per_K": {"300 K": [7, 7, 6, 0], "600 K": [12, 12, 11, 6], "900 K": [20, 20, 19, 15]}, "seebeck_coefficient_by_axis_microvolt_per_K": {"a": {"300 K": [9, 9, 9, 6], "600 K": [20, 19, 19, 13], "900 K": [27, 27, 26, 19]}, "b": {"300 K": [1, 1, 1, -1], "600 K": [3, 3, 3, -1], "900 K": [4, 4, 3, -1]}, "c": {"300 K": [2, 2, 1, -5], "600 K": [-2, -2, -3, -13], "900 K": [-8, -8, -9, -21]}}, "conductivity_over_relaxation_time_1e18_per_ohm_m_s": {"300 K": [140, 140, 140, 150], "600 K": [140, 140, 140, 140], "900 K": [130, 130, 140, 140]}, "conductivity_over_relaxation_time_by_axis_1e18_per_ohm_m_s": {"a": {"300 K": [160, 160, 160, 170], "600 K": [150, 150, 160, 160], "900 K": [150, 150, 150, 160]}, "b": {"300 K": [140, 140, 140, 140], "600 K": [140, 140, 140, 140], "900 K": [130, 130, 130, 140]}, "c": {"300 K": [130, 130, 130, 130], "600 K": [130, 130, 130, 120], "900 K": [120, 120, 120, 110]}}, "undoped_seebeck_coefficient_microvolt_per_K": {"300 K": 4, "600 K": 8, "900 K": 9}, "undoped_seebeck_coefficient_with_scattering_by_density_of_states_microvolt_per_K": {"300 K": 7, "600 K": 12, "900 K": 20}, "undoped_seebeck_coefficient_by_axis_microvolt_per_K": {"a": {"300 K": 9, "600 K": 20, "900 K": 27}, "b": {"300 K": 1, "600 K": 3, "900 K": 4}, "c": {"300 K": 2, "600 K": -2, "900 K": -8}}, "undoped_conductivity_over_relaxation_time_1e18_per_ohm_m_s": {"300 K": 140, "600 K": 140, "900 K": 130}, "undoped_conductivity_over_relaxation_time_by_axis_1e18_per_ohm_m_s": {"a": {"300 K": 160, "600 K": 150, "900 K": 150}, "b": {"300 K": 140, "600 K": 140, "900 K": 130}, "c": {"300 K": 130, "600 K": 130, "900 K": 120}}, "undoped_carriers_of_each_sign_per_cm3": {"300 K": 2.7e+21, "600 K": 2.8e+21, "900 K": 2.9e+21}, "fermi_level_below_the_valence_band_top_eV": {"300 K": [0.49, 0.49, 0.49, 0.55], "600 K": [0.49, 0.49, 0.49, 0.55], "900 K": [0.49, 0.49, 0.5, 0.55]}, "conductivity_mass_in_electron_masses": {"300 K": [0.89, 0.89, 0.91, 1.1], "600 K": [0.96, 0.96, 0.98, 1.1], "900 K": [1.1, 1.1, 1.1, 1.2]}, "seebeck_mass_in_electron_masses": {"300 K": [0.64, 0.64, 0.59, null], "600 K": [0.64, 0.63, 0.6, 0.26], "900 K": [0.58, 0.58, 0.56, 0.28]}, "highest_power_factor_over_relaxation_time_1e10_W_per_m_K2_s": {"300 K": null, "600 K": 0.82, "900 K": 1.1}, "doping_at_that_power_factor_per_cm3": {"300 K": null, "600 K": 1e+17, "900 K": 1e+17}, "seebeck_coefficient_at_that_power_factor_microvolt_per_K": {"300 K": null, "600 K": 8, "900 K": 9}, "overlap_of_these_bands_eV": 1.57}, "ground_state": {"method": "r²SCAN", "program": "dft", "energy_above_hull_meV_per_atom": 42, "magnetic_order": "none"}, "notes_on_the_results": {"notes": ["The bands are r²SCAN's, corrected by a fit to HSE06's own levels at 53 k-points. Near the edges the fit misses a point that is left out of it by about 7 meV, on average.", "The bands have an overlap of 1.57 eV. A narrow gap or an overlap can change much with the method, and these results with it.", "Within 0.3 eV of their top, the valence bands have maxima at a point near k = (0.19, 0, 0.5) (2 valleys) and at a point near k = (0.45, 0.01, 0.5) (2 valleys, 0.11 eV lower). Here k is in the reciprocal axes of the conventional cell. Valleys with a barrier of under 15 meV between them count as one. Where two bands cross, the interpolation can make the crossing look like a valley.", "The sums count the calculated bands' states within 1.2 eV of the band edges, with BoltzTraP2's limit on the Fermi function's argument (fd._FD_XMAX) set to 60. For the second set, our script finds the mean squared velocity at each energy in bins of 0.005 meV, on up to eight randomly shifted k-meshes.", "BoltzTraP2 interpolated the bands from 3,361 k-points that symmetry leaves distinct, and misses further points in and around the overlap by about 1 meV. The crystal's lattice planes lie up to 10.4 Å apart, so each k-point near a band edge was put on a line of 12 across the zone, at right angles to those planes. As a check, the sums were repeated with lines of half as many, and with a Fourier series that is smoother from one line to the next, and on a coarser mesh of the interpolated bands, each time with other random shifts. That changes the given tables of Seebeck coefficients and conductivities by 2% or less, with a coefficient's size taken as at least 86 μV/K and at most 500. Any that it changes by over 5%, or doesn't give, is null, as is an axis's coefficient wherever its conductivity is. So is any mass or power factor that rests on one, or itself changes by over 10%, or whose best doping isn't settled.", "If the real crystal has a gap, even HSE06 may leave it too narrow or closed, since the structure was relaxed without one, which can move the bonds that set it.", "The undoped crystal's own electrons and holes change the coefficient by 10 μV/K or more up to 10²¹ per cm³ at 300 K, up to 10²¹ at 600 K and up to 10²¹ at 900 K, and the second set's often at heavier doping and lower temperature too. Those values hang on the overlap, and on giving electrons and holes the same relaxation time.", "The undoped values hang on the overlap, and the coefficient above all on the assumption that electrons and holes have the same relaxation time.", "The highest power factor is sought among the dopings of 10¹⁷ to 10²¹ per cm³ that give the coefficient the carriers' own sign, and leave the Fermi level within 0.5 eV of the overlap. At 600 and 900 K it is still rising at one of those limits. At 600 and 900 K its coefficient is under 100 μV/K in size, so the carriers' own conduction of heat would leave a poor thermoelectric."]}, "run_times": {"this_property": ["r²SCAN+SOC single point with band energies, 13 runs (18 atoms, 240 k-points): from 21 s (bands at 11 k-points) to 68 s (bands at 83 k-points) on 16 vCPUs, summing to 9.3 min.", "Gaussian-process model of a hybrid's correction to the bands, 4 runs: 1 to 2 s each on 4 vCPUs (AMD EPYC), summing to 7 s.", "HSE06+SOC single point with band energies, 4 runs (18 atoms, 24 k-points, light settings): from 1.8 min to 2.4 min (both of those: bands at 12 k-points) on 16 vCPUs (AMD EPYC), summing to 7.9 min.", "r²SCAN+SOC single point with band energies, 28 runs (18 atoms, 240 k-points): from 58 s to 3.8 min (both of those: bands at 94 k-points) on 16 vCPUs (Intel Xeon), summing to 53 min.", "BoltzTraP2, band interpolation and Boltzmann transport (18 atoms, 10 bands, 3,361 irreducible k-points): 2.3 min on 16 vCPUs (AMD EPYC).", "BoltzTraP2, band interpolation and Boltzmann transport, 3 runs (18 atoms, 10 bands): from 1.8 min to 3.1 min (both of those: 3,361 irreducible k-points) on 4 vCPUs (Intel Xeon), summing to 7.0 min.", "BoltzTraP2, band interpolation and search for valleys (18 atoms, 10 bands, 749 irreducible k-points): 17 s on 4 vCPUs (Intel Xeon).", "Together these used 20 vCPU-hours."]}}